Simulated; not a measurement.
{"formula": "TiNiP", "space_group": "Pnma", "property": "surface energy and work function", "of": {"face": "(0 0 1)", "termination": "Ti, with P at 0.37 Å beneath it as cut"}, "method": {"name": "r²SCAN on a slab", "program": "dft", "known_error": "In our r²SCAN tests, work functions were 0.2 eV too low on average and up to 0.7 (37 faces of 16 crystals), and five elements' mean surface energies within 21% of measurement; compounds' are untested."}, "notes": ["The slab has no spin, so any moment that Ni would take up at the face is left out.", "The surface stress is rough: in our test on one face of a metal, it went from 0.8 to 1.9 N/m with the mesh and the thickness.", "The cut breaks 27.9 Ti–Ni (2.73 to 2.77 Å), 18.6 Ti–P (2.57 Å), 9.3 Ni–P (2.28 Å) and 9.3 Ti–Ti (3.19 Å) bonds per nm², for the two new faces together.", "The slab is bare and stoichiometric. A learned potential (PET-OMat) chose its cut and starting positions, from which r²SCAN relaxed it. A reconstruction may have been missed, and no other thickness was tried."], "caution": "The crystal's structure or ground state is in some doubt; see the notes after the results.", "values": {"surface_energy_J_per_m2": 2.33, "work_function_eV": 3.76, "tensile_surface_stress_averaged_over_directions_N_per_m": 3.9, "outer_atoms_move_out_from_slab_middle_A": {"Ti": -0.07}}, "structure": {"cell": {"a": 6.039, "b": 3.555, "c": 6.88}, "sites": [["Ti", "4c", 0.025, 0.25, 0.1756], ["Ni", "4c", 0.1474, 0.25, 0.5641], ["P", "4c", 0.2701, 0.25, 0.878]], "relaxed_in": "r²SCAN", "starting_structure": "a calculated one from the Materials Project", "slab": {"atoms": 24, "thickness_A": 13.8, "surface_cell": {"a": 3.55, "b": 6.04, "gamma": 90.0}}}, "ground_state": {"method": "r²SCAN", "program": "dft", "energy_above_hull_meV_per_atom": 0, "magnetic_order": "none"}, "notes_on_the_results": {"notes": ["Another cut of this face gives 2.26 J/m².", "The remaining notes are on the crystal's structure and ground state.", "Learned potentials relaxed some other structures of this formula and put them higher, and DFT didn't calculate them, so one may still be lower."]}, "run_times": {"this_property": ["The learned potential PET-OMat, first guess at the structure, which DFT may not use (12 atoms): 10 s on 4 vCPUs (AMD EPYC).", "The learned potential PET-OMat, screening and relaxations of candidate slabs, 3 runs (at most 112 atoms): from 38 s (1 face) to 2.8 min (13 faces) on 16 vCPUs (AMD EPYC), summing to 4.1 min.", "r²SCAN relaxation in a fixed cell, 4 runs (cell with vacuum, 5 steps): from 23 s (24 atoms, 66 k-points) to 79 s (60 atoms, 24 k-points) on 16 vCPUs (AMD EPYC), summing to 2.7 min.", "r²SCAN single point, 7 runs: from 16 s (12 atoms, 1,408 k-points) to 84 s (60 atoms, 48 k-points, cell with vacuum) on 16 vCPUs (AMD EPYC), summing to 3.9 min.", "Together these used 2.9 vCPU-hours.", "These runs were for 4 cuts of its faces together."]}}